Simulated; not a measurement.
{"formula": "Mg2Rh4Ga3", "space_group": "C2/m", "property": "optical response and colour of a metal", "method": {"name": "r²SCAN", "program": "dft", "known_error": "In our tests on 21 metals, its reflectance near 633 nm missed the measured one by 4 percentage points in the median, but by 19 to 28 in copper, TiN and AuAl₂, and in an earlier test by 38 in VN."}, "notes": ["The spectrum is that of independent particles, without local fields or spin–orbit coupling. The free electrons' damping isn't calculated, but taken as 0.1 eV. The transitions between bands are smeared by 0.1 eV, and their lifetimes, which would smooth peaks and dips, are left out.", "A reflectance is a flat surface's at normal incidence, and the colour is that of its mirror reflection in daylight. They and ε are means over polarisations. The film is free-standing and has that mean ε, and the sunlight is AM1.5G. The sphere is far smaller than the wavelength, and a value for a range is a mean over photon energy.", "The lowest plasmon is taken as the first energy at which ε₁ rises through zero with an ε₂ under 2, or under 5 if that zero is sharp. The strongest peak of energy loss can lie far higher. Over 8 eV ε₁ often grazes zero, so the plasmon can be many eV wide, and another zero could have counted. Its energy hasn't been tested against measurement."], "values": {"unscreened_plasma_energy_of_free_electrons_eV": 4.63, "least_unscreened_plasma_energy_over_polarisations_eV": 2.63, "polarisation_of_plasmon_and_onset": "in the direction in which the crystal conducts best", "lowest_plasmon_eV": 18.13, "interband_onset_eV": null, "reflectance_percent": {"450 nm": 48, "550 nm": 52, "633 nm": 51, "650 nm": 51}, "permittivity_at_633_nm": {"ε1": 0.34, "ε2": 19}, "interband_ε2": {"0.5 eV": 34, "0.75 eV": 24, "1 eV": 23, "1.25 eV": 21, "1.5 eV": 21, "2 eV": 19, "3 eV": 11, "5 eV": 7.7}, "colour_CIELAB": {"L*": 77, "a*": -1, "b*": 3, "C*": 3}, "sunlight_absorbed_by_an_opaque_piece_percent": 44, "daylight_through_a_10_nm_film_percent": 26, "width_of_hyperbolic_range_eV": 0.0, "absorption_of_a_small_sphere_in_water_um2_per_um3": {"400 to 700 nm": 18, "700 to 1350 nm": 6.9}, "mean_interband_ε2_from_800_to_2500_nm": 23}, "structure": {"cell": {"a": 7.539, "b": 4.318, "c": 8.22, "beta": 98.6}, "sites": [["Mg", "4i", 0.3737, 0, 0.2247], ["Rh", "4i", 0.0579, 0, 0.3257], ["Rh", "4i", 0.3158, 0, 0.8997], ["Ga", "2a", 0, 0, 0], ["Ga", "4i", 0.2601, 0, 0.596]], "relaxed_in": "r²SCAN", "starting_structure": "a calculated one from the Alexandria database"}, "ground_state": {"method": "r²SCAN", "program": "dft", "energy_above_hull_meV_per_atom": 57, "magnetic_order": "none"}, "notes_on_the_results": {"notes": ["The free electrons' plasma energy is 4.63 eV (5.6 along b, 5.1 along a and 2.6 perpendicular to the ab plane). The plasmon is given for light polarised in the direction in which the crystal conducts best. That polarisation's ε₁ first rises through zero at 1.73 eV, but with an ε₂ of 13 that is too damped to count as a plasmon. The lowest zero that is sharp, or has little loss, is the plasmon at 18.13 eV.", "For light polarised in the direction in which the crystal conducts best, the ε₂ of the transitions between bands is already over 1 at 0.3 eV, the lowest energy that is looked at, so no onset is given. A clear window, in which it stays under 1 just above the plasmon, is looked for only where the plasmon lies under 5 eV.", "At 633 nm, by axis, ε is −1.5 + 29i at 35° from c, 0.81 + 15i at 26° from a and 1.7 + 14i along b. Depending on the polarisation, the reflectance runs from 45 to 61%, a contrast of 16 points.", "The absorption of a small sphere of it in water has no strong, clear peak between 0.5 and 5 eV, but rises to 52 μm² per μm³ by 5 eV. The sphere's plasmon needs ε₁ near −3.5 and a small ε₂.", "From 0.41 eV to 4.46 eV, ε₁ is negative for one polarisation and positive for another, and that is the widest of several such stretches. But to count as hyperbolic it has to be larger in size than ε₂ in both, and no such range is 0.05 eV wide. Within that stretch it comes nearest at 0.72 eV, where ε is −49 + 25i along b and 17 + 38i perpendicular to the ab plane."]}, "run_times": {"this_property": ["r²SCAN single point with independent-particle optics (9 atoms, 500 k-points, 126 bands, k·p interpolation between the k-points): 2.7 min on 4 vCPUs (AMD EPYC)."]}}